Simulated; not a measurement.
{"formula": "La4MgRu2", "space_group": "P1", "property": "Mössbauer parameters", "of": {"nucleus": "99Ru"}, "method": {"name": "r²SCAN", "program": "dft", "known_error": "In our tests its isomer shifts missed 11 measured ones by 0.06 mm/s on average, of a range of 1.9."}, "notes": ["The parameters are for atoms at rest. Velocities are for the γ ray of 89.4 keV. The coupling is eQVzz, for the excited level's tabulated quadrupole moment Q of +231 mb (Stone, IAEA, INDC(NDS)-0833, 2021). A site's number counts its element's sites in the structure's order.", "The isomer shift is against Ru metal, from the density at the nucleus by a straight line that is fitted to the measured shifts of 11 sites. Four of those are complex ions, which we calculated in salts of our own choice. We haven't compared this nucleus's calculated couplings with measured ones.", "Where the asymmetry is near 1, the signs and Vzz's axis say little."], "caution": "The crystal's structure or ground state is in some doubt; see the notes after the results.", "values": {"sites": {"Ru1": {"isomer_shift_mm_per_s": 0.08, "quadrupole_coupling_mm_per_s": -1.12, "Vzz_1e21_V_per_m2": -14.5, "asymmetry": 0.33, "Vzz_axis": "at 87° to its shortest bond (to La)"}, "Ru2": {"isomer_shift_mm_per_s": -0.17, "quadrupole_coupling_mm_per_s": -0.88, "Vzz_1e21_V_per_m2": -11.4, "asymmetry": 0.87, "Vzz_axis": "at 87° to its shortest bond (to La)"}, "Ru3": {"isomer_shift_mm_per_s": 0.26, "quadrupole_coupling_mm_per_s": -0.97, "Vzz_1e21_V_per_m2": -12.5, "asymmetry": 0.2, "Vzz_axis": "at 76° to its shortest bond (to La)"}, "Ru4": {"isomer_shift_mm_per_s": 0.0, "quadrupole_coupling_mm_per_s": -0.69, "Vzz_1e21_V_per_m2": -8.87, "asymmetry": 0.8, "Vzz_axis": "at 88° to its shortest bond (to La)"}}, "mean_isomer_shift_mm_per_s": 0.04}, "structure": {"cell": {"a": 6.916, "b": 7.747, "c": 8.298, "alpha": 99.98, "beta": 96.77, "gamma": 104.66}, "sites": [["La", "1a", 0, 0, 0], ["La", "1a", 0.0004, 0.5292, 0.9569], ["La", "1a", 0.1793, 0.4544, 0.4128], ["La", "1a", 0.2158, 0.998, 0.4429], ["La", "1a", 0.5477, 0.7469, 0.1708], ["La", "1a", 0.6327, 0.2872, 0.1891], ["La", "1a", 0.7533, 0.1621, 0.6071], ["La", "1a", 0.7966, 0.6868, 0.573], ["Mg", "1a", 0.3675, 0.3389, 0.8081], ["Mg", "1a", 0.4157, 0.8224, 0.7829], ["Ru", "1a", 0.5094, 0.366, 0.5225], ["Ru", "1a", 0.6911, 0.6397, 0.8808], ["Ru", "1a", 0.8889, 0.0655, 0.3134], ["Ru", "1a", 0.9236, 0.6747, 0.2339]], "relaxed_in": "r²SCAN", "starting_structure": "a calculated one from the Alexandria database"}, "ground_state": {"method": "r²SCAN", "program": "dft", "energy_above_hull_meV_per_atom": 99, "magnetic_order": "none"}, "notes_on_the_results": {"notes": ["By Löwdin's projections, Ru1's d orbitals hold 7.59 electrons, and dxy + dx²−y² − (dxz + dyz)/2 − dz² is −0.07, with z along the axis of Vzz; Ru2's d orbitals hold 7.65 electrons, and dxy + dx²−y² − (dxz + dyz)/2 − dz² is −0.09, with z along the axis of Vzz; Ru3's d orbitals hold 7.53 electrons, and dxy + dx²−y² − (dxz + dyz)/2 − dz² is −0.01, with z along the axis of Vzz. These counts move charge from anions to cations, so they compare only between sites with like neighbours, and to about 0.03 electron. A positive imbalance makes Vzz more positive, but uneven p orbitals, which aren't counted, often outweigh it.", "The remaining notes are on the crystal's structure and ground state.", "Started from a learned potential's guess instead, DFT relaxes the crystal into another form, with space group P1 and 29.45 Å³ per atom, which is 21 meV per atom lower, and which the energy above the hull doesn't count."]}, "run_times": {"this_property": ["r²SCAN single point with electric field gradients, 2 runs (14 atoms): 54 s (245 k-points) and 70 s (486 k-points) on 16 vCPUs (AMD EPYC).", "r²SCAN single point (14 atoms, 245 k-points): 56 s on 16 vCPUs (AMD EPYC).", "Together these used 48 vCPU-minutes."]}}